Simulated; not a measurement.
{"formula": "ScFe3Co8Ga4", "space_group": "R-3m", "property": "magnetocrystalline anisotropy and orbital moments", "method": {"name": "r²SCAN with spin–orbit coupling, in the projected form, by second variation, summed by tetrahedra", "program": "dft", "known_error": "On 20 ferromagnetic metals in our tests, given their measured structures and orders, it had the measured easy direction for 16 and the anisotropy constant within a factor of two for 10, but another order can reverse its sign. r²SCAN has no unique form for spins that can tilt. On 60 random magnets with small cells, in the DFT code but with smearing, older PAW data and coarser k-meshes, the spin–orbit part in its multicollinear form, which we trust less, differed from the projected form's by a median of 21%, and had the other sign for 6. In the projected form, second variation came within 10% of self-consistent runs for 56 of the 58 of those that had both."}, "notes": ["The anisotropy is for 0 K, and includes the dipolar energy. We haven't tested the orbital moments against measurements.", "An element's sites are numbered as they come in the structure.", "The remaining notes are on the crystal's structure and ground state.", "r²SCAN puts the magnetic metals Cr, Fe and Co too low in energy beside many of their compounds, so one that has been made can seem unstable, most of all where that element is among its competing phases.", "r²SCAN can give a metal moments that are too large, or that the real one lacks, and can choose the wrong order."], "structure": {"cell": {"a": 4.049, "c": 39.923}, "sites": [["Sc", "3a", 0, 0, 0], ["Fe", "3b", 0, 0, 0.5], ["Fe", "6c", 0, 0, 0.2485], ["Co", "6c", 0, 0, 0.0654], ["Co", "6c", 0, 0, 0.1872], ["Co", "6c", 0, 0, 0.3095], ["Co", "6c", 0, 0, 0.4388], ["Ga", "6c", 0, 0, 0.1261], ["Ga", "6c", 0, 0, 0.3768]], "relaxed_in": "r²SCAN", "starting_structure": "a calculated one from the Materials Project"}, "values": {"anisotropy_constant_MJ_per_m3": -0.047, "anisotropy_energy_meV_per_magnetic_atom": -0.0051, "easy_plane_at_right_angles_to": "c", "direction_is_clear_of_the_k_point_error": true, "field_that_turns_it_out_of_the_plane_T": 0.12, "spin_magnetisation_T": 0.98, "orbital_moments_μB": {"spins along c": {"Sc": -0.003, "Fe1": 0.047, "Fe2": 0.047, "Co1": 0.037, "Co2": 0.041, "Co3": 0.016, "Co4": 0.041}, "spins along a": {"Sc": -0.005, "Fe1": 0.047, "Fe2": 0.046, "Co1": 0.034, "Co2": 0.041, "Co3": 0.017, "Co4": 0.039}}}, "ground_state": {"method": "r²SCAN", "program": "dft", "energy_above_hull_meV_per_atom": 35, "magnetic_order": "ferromagnetic"}, "notes_on_the_results": {"notes": ["Spin–orbit coupling is added to the collinear state by second variation. In r²SCAN the spin moments within atomic spheres are Sc −0.24, Fe1 2.95, Fe2 2.94, Co1 1.20, Co2 1.34, Co3 0.73, Co4 1.32, Ga1 −0.06, Ga2 −0.06 μB. The magnetic atoms are taken to be those of Fe1, Fe2, Co1, Co2, Co3 and Co4.", "The spins lie in the plane at right angles to c. Along c they cost 0.0051 meV per magnetic atom more, so K = −0.047 MJ/m³, to within about 0.010 from the k-points and how they are summed.", "In meV per magnetic atom, the energy along a less that along c is made of +0.0061 from spin–orbit coupling in second variation with smearing, −0.0008 from removing the smearing and −0.0103 from the dipolar fields between the atoms (without a sample's shape). Half the change in each element's spin–orbit energy is Sc +0.0007, Fe −0.0012, Co +0.0069, Ga −0.0005. That splits what two elements cause together equally between them, and would add up to the first part if second order were exact.", "Orbital moments are means over a site's atoms, projected on orthogonalised (Löwdin) atomic orbitals, in second variation, and positive where parallel to the atom's spin.", "As a magnet it has no easy axis, and so no magnetic hardness.", "The dipolar part is summed over the spin density of the run without spin–orbit coupling. It leaves out each atom's field on itself, taking an atom to be all the points that lie nearest to it.", "In its projected form, r²SCAN sees the spin density only along the direction that is being tested, so a tilt of the spins away from that direction has no exchange field.", "The finest k-mesh has 2,048 points. The directions' energies are summed on it by tetrahedra, which have no smearing but converge more slowly with the k-mesh. The density, the spin and orbital moments and the elements' shares have a Gaussian smearing of 0.1 eV. The PAW data and the cutoff, of 561 eV, are the defaults of the DFT code."]}, "run_times": {"this_property": ["r²SCAN single point (16 atoms, 256 k-points, spin-polarised): 45 s on 4 vCPUs (Intel Xeon).", "NumPy and SciPy, dipolar sum over the spin density: 13 s on 4 vCPUs (Intel Xeon).", "r²SCAN single point with force-theorem magnetic anisotropy, continued from the converged state, 2 runs (16 atoms, 256 k-points, spin-polarised): 2.2 min and 8.7 min (2,048-point k-mesh for the non-self-consistent bands) on 4 vCPUs (Intel Xeon).", "Together these used 48 vCPU-minutes."]}}